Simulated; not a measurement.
{"formula": "HgZn3Te4", "space_group": "Pmn2_1", "property": "point defect", "of": {"defect": "Te vacancy", "site": ["Te", "2a", 0, 0.1617, 0.3906]}, "method": {"name": "DD-RSH-CAM supercell at one k-point, with the atoms held where r²SCAN+rVV10 left them after a search in PBEsol, and corrected for its size", "program": "VASP 6.6.1, with our DFT code for the band gap and the permittivities, and pydefect 0.10.1 for the correction", "known_error": "Seven anion vacancies' levels were 0.2 eV from measured ones on average."}, "notes": ["Charges from +2 to −2 were calculated, in a supercell of 48 atoms whose images lie 10.4 Å apart. There, at one mean-value k-point, away from Γ, VASP relaxed 16 defect structures with PBEsol, and then, with r²SCAN+rVV10, the best at each charge that the defect held. A relaxation stops, often at its first step in the second functional, once it is predicted to gain under 4 meV more in the first or 8 meV in the second, and that gain is counted. One that runs out of steps may have up to 50 meV left. The size correction (after Kumagai and Oba) uses a static permittivity of 11.6 to 12.3 by axis. Of three sites it is on the one that is lowest at a charge of +2, by 0.00 and 0.03 eV in PBEsol. Its other charges were started only there, and on another site its levels may differ.", "Only the nearest neighbours are listed, so longer bonds may be left out.", "The remaining notes are on the crystal's structure and ground state.", "Without spin–orbit coupling, a narrow gap in r²SCAN+rVV10 of a compound of Sb, Te, Hg or Tl can be too wide as well as too narrow.", "With spin–orbit coupling a gap in r²SCAN+rVV10 is usually too narrow, so it needn't be nearer the real one than the gap without."], "structure": {"cell": {"a": 8.719, "b": 7.549, "c": 7.193}, "sites": [["Hg", "2a", 0, 0.1658, 0], ["Zn", "2a", 0, 0.8273, 0.4953], ["Zn", "4b", 0.2496, 0.335, 0.4935], ["Te", "2a", 0, 0.1617, 0.3906], ["Te", "2a", 0, 0.8155, 0.8617], ["Te", "4b", 0.2388, 0.6594, 0.3604]], "relaxed_in": "r²SCAN+rVV10", "starting_structure": "a calculated one from the Alexandria database"}, "values": {"host_band_gap_eV": 2.04, "stable_charges": [2, 0, -2], "transition_levels": [{"charges": "+2/0", "above_valence_band_eV": 0.47, "below_conduction_band_eV": 1.58}, {"charges": "0/-2", "above_valence_band_eV": 1.66, "below_conduction_band_eV": 0.38}]}, "ground_state": {"method": "r²SCAN+rVV10", "program": "our DFT code", "energy_above_hull_meV_per_atom": 9, "magnetic_order": "none"}, "notes_on_the_results": {"notes": ["VASP then ran DD-RSH-CAM on five of the defect's structures and on the perfect cell, with the atoms held. Those are the states that were stable in r²SCAN or might become so, and the hybrid hasn't tested any other charge. The valence-band top is the perfect cell's highest level, moved by r²SCAN's step from its k-point to the true top, and the gap of 2.0 eV is DD-RSH-CAM's by our DFT code. These values leave out spin–orbit coupling, which narrows the ground state's gap by 0.25 eV. DD-RSH-CAM's share of exact exchange falls from 100% at short range to 12% at long range, which is the inverse of the crystal's electronic permittivity, and is half way between at 0.4 Å.", "As the Fermi level rises through the gap, the defect's charge goes from +2 to 0, then −2. (+2/0) lies 0.47 eV above the valence-band top and 1.58 eV below the conduction-band bottom. It takes more than one electron at once (negative U), and there the charge +1 lies 0.59 eV higher. (0/−2) lies 1.66 eV above the valence-band top and 0.38 eV below the conduction-band bottom. It takes more than one electron at once (negative U), and there the charge −1 lies 0.16 eV higher.", "Counting from the valence-band top, the study from r²SCAN+rVV10's energies, in HSE06's gap of 1.6 eV, has (+2/0) at 0.18 eV; (0/−2) at 1.37 eV. That puts (+2/0) 1.46 eV and (0/−2) 0.27 eV below HSE06's conduction-band bottom.", "At a charge of +2, its 3 nearest Zn (at first 2.64 Å away) move about 0.65 Å outwards, and its nearest Hg (at first 2.81 Å away) moves about 0.65 Å outwards. At a charge of 0, one Hg atom nearby moves 2.3 Å, into the empty site, and then has 2 Zn at 2.81 to 2.85 Å. At a charge of −2, one Hg atom nearby moves 2.1 Å towards the site, and then has 2 Zn at 2.73 to 2.78 Å."]}, "run_times": {"this_property": ["Our DFT code, r²SCAN DFPT permittivity and Born charges with their ground state (16 atoms, 48 k-points, 180-point k-mesh for the density and further k-points of its own for the field's response): 12 s on one H100 GPU.", "Our DFT code, RPA@r²SCAN dielectric matrix at one q-point with its ground state (16 atoms, 2 k-points, 1,975 empty bands, 150 eV screening cutoff): 93 s on 16 vCPUs (AMD EPYC).", "Our DFT code, DD-RSH-CAM single point (16 atoms, 36 k-points): 2.2 min on 32 vCPUs (Intel Xeon).", "Our DFT code, DD-RSH-CAM's screened stand-in single point with band energies (16 atoms, 36 k-points, bands at 2 k-points): 2.9 min on 32 vCPUs (Intel Xeon).", "Our DFT code, r²SCAN single point, 2 runs (16 atoms): 12 s (24 k-points) and 52 s (96 k-points) on 4 vCPUs.", "Our DFT code, r²SCAN single point with band energies (16 atoms, 24 k-points, bands at 54 k-points): 18 s on 16 vCPUs (AMD EPYC).", "Our DFT code, r²SCAN single point with band energies, 2 runs (16 atoms): 21 s (54 k-points, bands at 4 k-points) and 34 s (24 k-points, bands at 9 k-points) on 4 vCPUs.", "Our DFT code, HSE06 single point with band energies (16 atoms, 36 k-points, bands at 2 k-points): 2.8 min on 32 vCPUs (AMD EPYC).", "Our DFT code, r²SCAN DFPT Γ-point phonons, permittivity and Born charges with their ground state (16 atoms, 48 k-points, 180-point k-mesh for the density and further k-points of its own for the field's response): 13 min on 16 vCPUs (Intel Xeon).", "pydefect, finite-size charge corrections, 21 runs: 2 to 3 s each on 4 vCPUs (AMD EPYC), summing to 45 s.", "Its runs, timed or not, include those on the perfect crystal, and the semilocal search for the defect's structures."]}}